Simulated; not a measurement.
{"formula": "TlScSnS3", "space_group": "Cmcm", "property": "spin–orbit splittings at the band edges", "method": {"name": "r²SCAN with spin–orbit coupling", "program": "dft", "known_error": "In our tests on 11 semiconductors with no atom heavier than tellurium, r²SCAN's split-off energies were typically 5% under the measured ones (in Carrier and Wei, arXiv:cond-mat/0403409), while its gaps are usually too narrow, and its spin splittings have had only one test against measurement (Sakano et al., arXiv:1205.3005)."}, "notes": ["The bands, and so the gap, were made self-consistent with spin–orbit coupling, with no atom moved.", "The crystal has an inversion, which with time reversal keeps every level twofold, so no band's spins are split.", "Coordinates of k are in the reciprocal axes of the conventional cell.", "The remaining notes are on the crystal's structure and ground state.", "Without spin–orbit coupling, a narrow gap in r²SCAN+rVV10 of a compound of Sb, Te, Hg or Tl can be too wide as well as too narrow.", "With spin–orbit coupling a gap in r²SCAN+rVV10 is usually too narrow, so it needn't be nearer the real one than the gap without."], "structure": {"cell": {"a": 3.727, "b": 16.279, "c": 10.535}, "sites": [["Tl", "4c", 0, 0.3054, 0.25], ["Sc", "4a", 0, 0, 0], ["Sn", "4c", 0, 0.6273, 0.25], ["S", "4c", 0, 0.0173, 0.25], ["S", "8f", 0, 0.3923, 0.0096]], "relaxed_in": "r²SCAN+rVV10", "starting_structure": "a calculated one from the Open Quantum Materials Database"}, "values": {"r²SCAN_gap_without_the_coupling_eV": 0.59, "r²SCAN_gap_with_the_coupling_eV": 0.42, "valence_top_at": "near k = (0.11, 1, 0)", "conduction_bottom_at": "near k = (0.42, 1, 0.5)", "valence_spin_splitting_meV": 0, "valence_spin_splitting_coefficient_α_eV_Å": 0, "conduction_spin_splitting_meV": 0, "conduction_spin_splitting_coefficient_α_eV_Å": 0}, "ground_state": {"method": "r²SCAN+rVV10", "program": "dft", "energy_above_hull_meV_per_atom": 123, "magnetic_order": "none"}, "notes_on_the_results": {"notes": ["Without the coupling, neither edge is a threefold level that lies clear of the other bands, so no split-off energy is given."]}, "run_times": {"this_property": ["r²SCAN single point, 2 runs (12 atoms): 4 s (48 k-points) and 6 s (120 k-points) on 4 vCPUs (AMD EPYC).", "r²SCAN single point with band energies (12 atoms, 80 k-points, bands at 100 k-points): 6 s on 16 vCPUs (AMD EPYC).", "r²SCAN single point with band energies (12 atoms, 80 k-points, bands at 41 k-points): 10 s on 4 vCPUs (AMD EPYC).", "r²SCAN+SOC single point with band energies (12 atoms, 81 k-points, with a search for the band edges over many further k-points): 11 s on 16 vCPUs (AMD EPYC).", "Together these used 5.9 vCPU-minutes."]}}